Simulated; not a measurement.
{"formula": "Na2BiAsTe4", "space_group": "P2/m", "property": "Bader charges", "method": {"name": "r²SCAN+rVV10, with Bader's analysis of the density", "program": "our DFT code", "known_error": "In our tests on over 100 crystals, our DFT code's and VASP's mean charges of an element differed by 0.01 e in the median, and by about 0.3 e at most, in perchlorates, where our DFT code's match a calculation with all the electrons."}, "notes": ["Sites are numbered by element in the order of the structure's list, and are given only where an element's atoms differ by 0.05 e or more.", "A Bader charge is not an oxidation state: in a salt it's usually smaller, and in an alloy it also counts how the atoms share the space.", "Our own script averages the atoms' charges, and gives any maximum of the density on a bond between two like atoms of a non-metal or metalloid to those atoms.", "The values leave out spin–orbit coupling.", "The remaining notes are on the crystal's structure and ground state.", "Without spin–orbit coupling, the gap in r²SCAN+rVV10 of a compound of Pb, Bi or Po can be far wider than the real one, as it is in PbTe and Bi₂Te₃.", "With spin–orbit coupling a gap in r²SCAN+rVV10 is usually too narrow, so it needn't be nearer the real one than the gap without."], "values": {"mean_charges_e": {"Na": 0.84, "Bi": 0.86, "As": 0.35, "Te": -0.72}, "charges_of_unlike_sites_e": {"Te1": -0.77, "Te2": -0.68}, "mean_basin_volumes_Å3": {"Na": 10.3, "Bi": 25.8, "As": 20.7, "Te": 44.0}}, "structure": {"cell": {"a": 7.52, "b": 4.314, "c": 7.888, "beta": 108.33}, "sites": [["Na", "1a", 0, 0, 0], ["Na", "1e", 0.5, 0.5, 0], ["Bi", "1f", 0, 0.5, 0.5], ["As", "1g", 0.5, 0, 0.5], ["Te", "2m", 0.2628, 0, 0.7333], ["Te", "2n", 0.2768, 0.5, 0.2778]], "relaxed_in": "r²SCAN+rVV10", "starting_structure": "a calculated one from the Alexandria database"}, "ground_state": {"method": "r²SCAN+rVV10", "program": "our DFT code", "energy_above_hull_meV_per_atom": 38, "magnetic_order": "none"}, "run_times": {"this_property": ["Our DFT code, r²SCAN+rVV10 single point with Bader charges (8 atoms, 168 k-points): 36 s on 4 vCPUs (Intel Xeon)."]}}